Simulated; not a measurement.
{"material": "amorphous Si₈₀B₂₀ oxynitride with 26% N", "nominal_atomic_percent": {"B": 7.46, "N": 16.3, "O": 46.4, "Si": 29.83}, "how_its_cells_were_made": "The learned potential PET-MAD-S 1.6 cooled 6 melts of about 101 atoms (starting temperature 4300 to 4500 K) at 120 K/ps, with its pressure corrected to DFT's, to 45% of their starting temperature, and then to 300 K in a few ps. VASP, in r²SCAN+rVV10 without spin, then relaxed each glass's atoms and volume at 0 K. Springs kept the hot anions from pairing. So fast a quench leaves more disorder than a real glass has, and the composition may really crystallise or unmix.", "cell": "Number 3 of 6. One cell's values scatter about the glass's.", "atoms_in_the_cell": {"B": 8, "N": 16, "O": 46, "Si": 29}, "structure": {"method": "A learned potential's quench, last relaxed in r²SCAN+rVV10 by our DFT code.", "cubic_cell_side_angstrom": 11.035, "positions_angstrom": {"B": [[10.61, 1.82, 6.19], [1.09, 7.59, 3.54], [3.19, 1.03, 9.41], [8.13, 10.85, 2.6], [1.91, 5.86, 6.65], [3.54, 7.79, 3.94], [10.16, 6.14, 3.9], [3.86, 0.33, 2.8]], "N": [[7.14, 7.61, 4.24], [4.43, 1.63, 3.0], [7.0, 5.53, 3.04], [0.64, 5.19, 6.89], [1.91, 2.4, 3.46], [9.3, 5.65, 4.99], [2.57, 6.9, 7.44], [3.18, 3.11, 0.91], [11.02, 1.02, 7.37], [9.79, 3.11, 6.4], [3.42, 0.47, 10.72], [3.03, 5.42, 5.72], [2.54, 10.93, 3.22], [0.07, 1.54, 4.84], [3.5, 8.84, 4.71], [2.82, 9.1, 1.06]], "O": [[5.71, 7.48, 1.59], [9.94, 5.8, 2.61], [10.93, 4.7, 0.56], [9.24, 8.3, 8.61], [9.02, 2.16, 8.78], [4.55, 6.71, 3.74], [5.94, 7.03, 10.05], [9.13, 10.92, 1.62], [7.78, 8.73, 10.78], [9.74, 6.89, 10.77], [9.59, 4.76, 8.45], [7.54, 6.6, 7.56], [0.14, 6.98, 4.26], [10.28, 9.45, 10.77], [7.29, 3.91, 7.76], [5.62, 1.81, 0.47], [8.29, 8.88, 6.23], [2.36, 0.55, 8.46], [8.2, 10.05, 3.75], [2.38, 6.94, 3.47], [3.82, 2.26, 9.35], [10.28, 3.09, 2.52], [0.47, 3.12, 8.98], [8.38, 4.28, 1.07], [5.1, 7.42, 6.31], [0.79, 5.77, 9.46], [6.67, 5.17, 5.62], [6.71, 8.94, 8.41], [3.86, 9.32, 7.38], [5.83, 5.0, 0.72], [0.9, 8.76, 2.97], [2.51, 8.43, 9.59], [10.58, 0.92, 10.36], [5.97, 9.77, 5.47], [1.28, 9.48, 7.43], [2.22, 0.43, 5.84], [1.16, 7.1, 0.58], [7.02, 0.55, 2.44], [3.66, 4.35, 3.18], [3.66, 6.61, 0.19], [5.21, 9.47, 10.62], [0.38, 4.3, 4.48], [4.65, 10.59, 1.94], [0.65, 10.84, 1.42], [6.6, 3.04, 2.5], [5.08, 5.34, 7.69]], "Si": [[3.31, 5.54, 4.09], [2.54, 7.78, 0.04], [1.73, 0.95, 4.38], [10.35, 10.85, 0.53], [7.39, 9.17, 4.89], [5.91, 1.65, 2.07], [9.26, 8.34, 10.23], [1.74, 9.89, 2.13], [2.51, 8.54, 7.97], [5.26, 6.46, 0.35], [1.45, 0.08, 7.24], [0.12, 6.12, 10.88], [0.19, 4.66, 8.48], [8.83, 3.45, 7.83], [6.38, 8.6, 9.96], [7.66, 5.92, 4.59], [4.08, 6.3, 6.84], [3.27, 2.86, 2.52], [6.64, 5.29, 7.23], [4.62, 8.97, 5.95], [0.31, 2.85, 3.72], [4.05, 10.18, 0.47], [6.93, 4.42, 1.78], [7.94, 8.17, 7.65], [10.47, 4.58, 5.78], [6.13, 6.96, 3.04], [9.85, 4.43, 1.71], [10.59, 1.73, 8.95], [4.06, 2.11, 11.0]]}}, "density": {"method": "The volume that VASP's r²SCAN+rVV10 gave after the learned potential's quench.", "known_error": "It was 4% from the measured density (root mean square) in 45 oxide glasses and dense films.", "g_per_cm3": 2.3}, "thermal_conductivity": {"method": "Calculated by the harmonic theory of Allen and Feldman, in r²SCAN+rVV10 without spin, by our plane-wave PAW DFT code. That relaxed the cell's atoms again at its volume, to 0.003 eV/Å, and found its force constants by perturbation theory, at 500 eV and Γ. They were interpolated to 4×4×4 wavevectors, with the long-ranged forces of the Born charges. A mode's diffusivity sums its couplings to the others by the heat flux, and we gave that sum's delta function a Gaussian's standard deviation of 1.7 meV, which is four spacings of the lower half of the modes. The modes have Bose–Einstein statistics, and the structure is frozen at every temperature. Anharmonicity, the long free paths of sound waves, any electrons' heat and a film's interfaces are left out.", "known_error": "It usually reads low, and it failed its check on films. For about 55 bulk oxide glasses at room temperature, it gave a median 0.8 of the measured value, and 0.65 to 1.1 for eight in ten. About a quarter of those were measured as diffusivities, which we multiplied by our own heat capacities. For 19 oxide and nitride films the median was 0.8 too, but that range was 0.5 to 1.6, and it predicted the changes between one laboratory's films no better than assuming none. In–Zn and In–Ga–Zn oxides read 0.45 to 0.75, and no oxide of Hf or Zr could be checked. Other temperatures are nearly unchecked, and the cold values can be much lower still, as Si₃N₄'s was at 100 K.", "at_300_k_w_per_m_k": 0.856, "along_x_y_and_z_at_300_k_w_per_m_k": [0.891, 0.794, 0.882], "by_temperature_w_per_m_k": {"100 K": 0.379, "150 K": 0.555, "200 K": 0.685, "250 K": 0.782, "300 K": 0.856, "400 K": 0.959, "500 K": 1.02, "600 K": 1.07}}, "dielectric_response": {"method": "Perturbation theory in r²SCAN+rVV10 by our DFT code, on a shifted 2×2×2 mesh, with the ions' part from the harmonic modes at Γ. One soft mode can dominate that part in a cell.", "known_error": "These weren't themselves checked against measurements. In 356 oxide cells both constants were a median 2% above those of a method in VASP, whose static constant erred by about 25% against measured oxides. That one was 1.6 to 1.8 times too high for five of nine films with much La or Zr, and only 0.4 to 0.6 of the four highest measured constants, those of Nb₂O₅, SrTa₂O₆, LaLuO₃ and a bismuth borate.", "electronic_dielectric_constant": 2.48, "static_dielectric_constant": 4.41, "mean_born_charges_e": {"B": 2.07, "N": -1.93, "O": -1.67, "Si": 3.15}}, "run_times": ["r²SCAN+rVV10 relaxation, perturbation theory with a field and Allen–Feldman sums in our DFT code (99 atoms): 330 s on 16 vCPUs (AMD EPYC)."]}